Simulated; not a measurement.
{"material": "amorphous Nd₀.₈B₀.₂O₁.₂₉N₀.₁₄ on Ge", "family": "amorphous insulators on silicon, germanium and other cubic channels", "design": {"channel": "Ge", "host": "Nd", "guest": "B", "share": 0.2, "nitrogen": 0.1}, "what": "one cell of amorphous Nd₀.₈B₀.₂O₁.₂₉N₀.₁₄", "formula": "Nd32B8N6O51", "method": "Quenched from the melt with the learned potential PET-MAD, which also gave the vibrations, and relaxed with its cell in r²SCAN (our DFT code). The gap with vibrations is from one snapshot, so its difference from the gap at rest is noisy. A gap is at Γ. It passes over one filled level for every 20 anions, and up to as many empty ones that are spread over fewer than ten atoms. The optical permittivity is from r²SCAN in VASP.", "check_against_measurements": {"summary": "This method failed its check, against internal photoemission from one group on 12 channels and photoemission from seven groups on silicon. Between channels, a change in the insulator's conduction edge over the channel's valence edge was 0.68 eV off (root mean square), where 0.5 was allowed and predicting no change gives 0.70. A change of insulator was 0.69 eV off for electrons, against 0.64, and 0.87 for holes, against 0.92. Without silica, both were about twice as far off as predicting no change. Against internal photoemission, the conduction edges of insulators other than silica lay 0.5 eV too low on silicon, on average, and 0.5 eV too high on germanium. Barriers for holes were 0.7 eV too high on average, and Al₂O₃'s and HfO₂'s on silicon 0.9 to 2.3 eV too high. Nine of the alloy channels weren't compared, SiGe among them. The channel's gap, which the barrier for electrons subtracts, is unchecked, as are the density, the permittivity and the bonds.", "properties": {}}, "known_limit": "Where our DFT code holds a lanthanide's 4f shell in the core, it uses pslibrary's PAW files with an added f projector. That projector was set by agreement with VASP, so a repeat in VASP isn't wholly independent.", "caveats": ["The learned potential treated Nd as La. DFT has Nd with its 4f shell in the core, so the edges leave out any 4f levels.", "By our own rule, a cell is partly crystallised if its cations' strongest Bragg peak is over half a perfect crystal's. Glassy ones have 0.15 to 0.4 of it, and some lie between.", "The hybrid's gaps of these glasses can miss those of real films by about 2 eV either way. Silica's is 9.9 eV against a measured 8.9 (Afanas'ev and Stesmans, 2000)."], "quench_ps": 13.8, "partly_crystallised": false, "density_g_cm3": 6.161, "optical_permittivity_zz": 4.105, "gap_ev": {"r2scan": 3.147, "hse06": 3.966, "dielectric_dependent_pbe0": 4.647, "dielectric_dependent_pbe0_with_vibrations": 4.736}, "cations": {"B": {"anions_around": 2.875, "median_bond_angstrom": 1.4}, "Nd": {"anions_around": 6.531, "median_bond_angstrom": 2.433}}, "largest_force_left_ev_angstrom": 0.2, "structure_from_learned_potential": {"lattice_angstrom": [[11.772, 0.0, 0.0], [0.0, 11.772, 0.0], [0.0, 0.0, 11.772]], "sites_fractional": [["O", 0.4126, 0.5001, 0.9855], ["Nd", 0.6017, 0.2218, 0.3396], ["O", 0.1382, 0.9645, 0.478], ["Nd", 0.6923, 0.2382, 0.952], ["Nd", 0.0539, 0.1818, 0.0037], ["O", 0.0711, 0.5605, 0.9657], ["O", 0.6229, 0.8775, 0.484], ["Nd", 0.5922, 0.533, 0.7744], ["O", 0.6188, 0.4108, 0.599], ["O", 0.5242, 0.5971, 0.3689], ["O", 0.3428, 0.9043, 0.1], ["O", 0.6783, 0.6559, 0.6352], ["N", 0.2202, 0.151, 0.359], ["O", 0.9157, 0.0043, 0.9473], ["B", 0.6643, 0.0987, 0.5551], ["Nd", 0.1223, 0.5002, 0.1349], ["O", 0.8997, 0.6974, 0.8717], ["O", 0.1011, 0.9558, 0.6746], ["Nd", 0.163, 0.2856, 0.6883], ["Nd", 0.3607, 0.0183, 0.4448], ["N", 0.331, 0.5373, 0.1792], ["O", 0.7133, 0.1847, 0.1664], ["Nd", 0.4578, 0.775, 0.9518], ["Nd", 0.1639, 0.7752, 0.5717], ["Nd", 0.8201, 0.0018, 0.1415], ["O", 0.9271, 0.5197, 0.1762], ["O", 0.0332, 0.1151, 0.5695], ["Nd", 0.9244, 0.7216, 0.2496], ["O", 0.889, 0.3191, 0.0104], ["O", 0.5642, 0.6706, 0.113], ["O", 0.3981, 0.8548, 0.349], ["O", 0.2051, 0.3832, 0.8403], ["Nd", 0.2652, 0.5677, 0.8065], ["B", 0.2707, 0.9805, 0.0454], ["O", 0.9697, 0.7452, 0.5257], ["Nd", 0.3608, 0.301, 0.9392], ["Nd", 0.2678, 0.0098, 0.7846], ["O", 0.1808, 0.3153, 0.0854], ["O", 0.9017, 0.9371, 0.3186], ["Nd", 0.5309, 0.4705, 0.1925], ["Nd", 0.4629, 0.2834, 0.6462], ["O", 0.0952, 0.1499, 0.8107], ["N", 0.1372, 0.704, 0.7562], ["O", 0.7888, 0.4782, 0.7838], ["O", 0.6472, 0.6767, 0.9305], ["Nd", 0.9226, 0.0489, 0.7533], ["Nd", 0.693, 0.5466, 0.4555], ["O", 0.2176, 0.3506, 0.4218], ["N", 0.5604, 0.1309, 0.5366], ["O", 0.455, 0.3524, 0.3432], ["Nd", 0.7754, 0.8479, 0.9019], ["Nd", 0.8973, 0.6551, 0.6824], ["Nd", 0.7845, 0.328, 0.6593], ["O", 0.7614, 0.7126, 0.3684], ["N", 0.6428, 0.0448, 0.9405], ["Nd", 0.5271, 0.8108, 0.6367], ["O", 0.5907, 0.8878, 0.809], ["B", 0.2381, 0.237, 0.4428], ["Nd", 0.314, 0.259, 0.225], ["O", 0.5478, 0.3289, 0.8278], ["B", 0.5624, 0.9828, 0.8775], ["O", 0.9542, 0.3042, 0.3921], ["Nd", 0.8753, 0.5189, 0.9634], ["B", 0.9388, 0.3837, 0.463], ["O", 0.8384, 0.8662, 0.7083], ["Nd", 0.3499, 0.504, 0.4455], ["B", 0.6346, 0.621, 0.033], ["Nd", 0.2806, 0.7409, 0.2396], ["B", 0.3479, 0.5643, 0.0615], ["Nd", 0.8194, 0.8732, 0.4963], ["Nd", 0.0772, 0.7586, 0.9475], ["O", 0.2884, 0.2049, 0.5476], ["O", 0.68, 0.5144, 0.0477], ["O", 0.6958, 0.4003, 0.3099], ["O", 0.2826, 0.097, 0.0608], ["Nd", 0.029, 0.0986, 0.3588], ["O", 0.1035, 0.7117, 0.1657], ["O", 0.2384, 0.659, 0.419], ["Nd", 0.8542, 0.3303, 0.2054], ["O", 0.7739, 0.0854, 0.5635], ["N", 0.9086, 0.4569, 0.5444], ["O", 0.4863, 0.2689, 0.0938], ["O", 0.2984, 0.6637, 0.0129], ["B", 0.0932, 0.0139, 0.5741], ["O", 0.4443, 0.9841, 0.8998], ["O", 0.3323, 0.1943, 0.7716], ["O", 0.8095, 0.2057, 0.7961], ["O", 0.1931, 0.941, 0.9665], ["Nd", 0.5834, 0.7936, 0.305], ["O", 0.9646, 0.1495, 0.1802], ["O", 0.4536, 0.1131, 0.2896], ["Nd", 0.5012, 0.0527, 0.1059], ["O", 0.3504, 0.9077, 0.6271], ["O", 0.3488, 0.4536, 0.6432], ["O", 0.4457, 0.6792, 0.7821], ["O", 0.6352, 0.9324, 0.1793], ["O", 0.8597, 0.8019, 0.091]]}, "structure_after_r2scan": {"lattice_angstrom": [[11.715, 0.057, -0.301], [0.057, 11.252, -0.543], [-0.301, -0.543, 11.489]], "sites_fractional": [["O", 0.4299, 0.5176, 0.9673], ["Nd", 0.6009, 0.2285, 0.3796], ["O", 0.1518, 0.9822, 0.4866], ["Nd", 0.6978, 0.2692, 0.9294], ["Nd", 0.0439, 0.19, 0.0164], ["O", 0.0703, 0.6349, 0.0989], ["O", 0.6161, 0.9196, 0.4995], ["Nd", 0.5854, 0.5239, 0.7746], ["O", 0.6248, 0.3857, 0.5837], ["O", 0.5143, 0.6153, 0.3941], ["O", 0.3535, 0.9178, 0.0958], ["O", 0.6684, 0.6635, 0.6655], ["N", 0.2098, 0.1586, 0.3532], ["O", 0.9111, 0.9431, 0.9411], ["B", 0.6168, 0.0477, 0.5262], ["Nd", 0.1312, 0.4875, 0.2104], ["O", 0.9477, 0.6587, 0.8544], ["O", 0.1051, 0.9525, 0.6783], ["Nd", 0.1343, 0.2958, 0.703], ["Nd", 0.3527, 0.0262, 0.4367], ["N", 0.3278, 0.5374, 0.1546], ["O", 0.697, 0.1637, 0.2099], ["Nd", 0.4859, 0.7814, 0.99], ["Nd", 0.1877, 0.78, 0.5142], ["Nd", 0.794, 0.9851, 0.121], ["O", 0.9261, 0.5086, 0.2139], ["O", 0.9723, 0.0517, 0.5536], ["Nd", 0.9311, 0.7242, 0.2641], ["O", 0.8903, 0.3218, 0.0218], ["O", 0.5788, 0.6543, 0.1346], ["O", 0.3834, 0.8413, 0.3465], ["O", 0.2134, 0.4235, 0.8339], ["Nd", 0.2921, 0.5975, 0.7884], ["B", 0.2811, 0.9862, 0.0321], ["O", 0.9889, 0.7555, 0.4743], ["Nd", 0.3535, 0.3193, 0.9381], ["Nd", 0.2776, 0.0035, 0.7847], ["O", 0.176, 0.319, 0.0882], ["O", 0.8653, 0.928, 0.3074], ["Nd", 0.5271, 0.4666, 0.2009], ["Nd", 0.4432, 0.2823, 0.6446], ["O", 0.068, 0.1642, 0.8199], ["N", 0.1641, 0.6618, 0.6574], ["O", 0.7651, 0.4311, 0.817], ["O", 0.6621, 0.6501, 0.9497], ["Nd", 0.9228, 0.0255, 0.7677], ["Nd", 0.6793, 0.559, 0.4754], ["O", 0.2053, 0.376, 0.3672], ["N", 0.5163, 0.1156, 0.5431], ["O", 0.4456, 0.3649, 0.3532], ["Nd", 0.7858, 0.7803, 0.8519], ["Nd", 0.9769, 0.6451, 0.6478], ["Nd", 0.7888, 0.3028, 0.6509], ["O", 0.7495, 0.7186, 0.3831], ["N", 0.6626, 0.0674, 0.9639], ["Nd", 0.5265, 0.8234, 0.6591], ["O", 0.6533, 0.9252, 0.786], ["B", 0.2153, 0.2687, 0.4227], ["Nd", 0.3178, 0.2508, 0.2223], ["O", 0.5263, 0.3251, 0.828], ["B", 0.602, 0.9935, 0.8775], ["O", 0.9566, 0.2825, 0.3916], ["Nd", 0.8859, 0.5306, 0.9982], ["B", 0.9662, 0.3505, 0.4873], ["O", 0.8725, 0.8329, 0.6864], ["Nd", 0.3487, 0.5137, 0.453], ["B", 0.6475, 0.5977, 0.052], ["Nd", 0.2592, 0.7538, 0.2062], ["B", 0.3524, 0.5734, 0.0443], ["Nd", 0.8233, 0.8929, 0.4963], ["Nd", 0.045, 0.7994, 0.0006], ["O", 0.2518, 0.2843, 0.5413], ["O", 0.6928, 0.4868, 0.0677], ["O", 0.6902, 0.4057, 0.3272], ["O", 0.3031, 0.1073, 0.0298], ["Nd", 0.0319, 0.0503, 0.328], ["O", 0.0896, 0.8671, 0.2116], ["O", 0.2104, 0.6366, 0.3583], ["Nd", 0.8391, 0.3196, 0.2203], ["O", 0.7225, 0.1011, 0.5157], ["N", 0.9634, 0.4076, 0.5929], ["O", 0.4807, 0.2859, 0.0964], ["O", 0.3071, 0.6828, 0.0046], ["B", 0.0767, 0.9979, 0.5746], ["O", 0.4816, 0.9667, 0.8862], ["O", 0.3102, 0.1945, 0.7616], ["O", 0.794, 0.1748, 0.7811], ["O", 0.1938, 0.9371, 0.9573], ["Nd", 0.5769, 0.7995, 0.3087], ["O", 0.9454, 0.1304, 0.1681], ["O", 0.4545, 0.1112, 0.2906], ["Nd", 0.5147, 0.0748, 0.1005], ["O", 0.3472, 0.8991, 0.621], ["O", 0.4066, 0.4954, 0.6484], ["O", 0.4647, 0.7088, 0.7994], ["O", 0.6075, 0.8966, 0.1431], ["O", 0.8576, 0.7592, 0.0727]]}, "run_times": ["r²SCAN and HSE06 on the channel's crystal in our DFT code (8 atoms): 44 s on 16 vCPUs (Intel Xeon).", "melt, quench and vibrations of the glass with PET-MAD, 6 runs (97 atoms): 2,103 to 2,164 s each on 4 vCPUs (AMD EPYC).", "r²SCAN relaxation of the glass in our DFT code, 6 runs (97 atoms): 288 to 795 s each on 16 vCPUs (AMD EPYC).", "levels of the glass in our DFT code, once with HSE06 and twice with dielectric-dependent PBE0, 6 runs (97 atoms): 206 to 403 s each on 16 vCPUs (AMD EPYC, Intel Xeon).", "melt and quench of the insulator on the channel with PET-MAD, 10 runs (225 atoms): 506 to 1,384 s each on 16 vCPUs (AMD EPYC, Intel Xeon).", "r²SCAN relaxation of the stack in our DFT code, 10 runs (225 atoms): 424 to 738 s each on 16 vCPUs (AMD EPYC)."]}